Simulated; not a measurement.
{"material": "amorphous Ti₀.₈Nd₀.₂O₁.₉ on GaP", "family": "amorphous insulators on silicon, germanium and other cubic channels", "design": {"channel": "GaP", "host": "Ti", "guest": "Nd", "share": 0.2, "nitrogen": 0}, "what": "one cell of amorphous Ti₀.₈Nd₀.₂O₁.₉", "formula": "Nd8Ti32O76", "method": "Quenched from the melt with the learned potential PET-MAD, which also gave the vibrations, and relaxed with its cell in r²SCAN (our DFT code). The gap with vibrations is from one snapshot, so its difference from the gap at rest is noisy. A gap is at Γ. It passes over one filled level for every 20 anions, and up to as many empty ones that are spread over fewer than ten atoms. The number of empty levels that are passed over is 1 in r²SCAN, 1 in HSE06, and in dielectric-dependent PBE0 1 at rest and 3 in the snapshot. So those four gaps may not all end on the same level. With 1 empty level passed over in each, and the same filled ones, the gaps would be 3.35, 4.54, 5.11 and 4.63 eV. Our DFT code is version 0.2.0, and VASP is version 6.6.1, in our patched build r10. PET-MAD gives forces in two ways, as the gradient of its energy and by a quicker direct prediction, which needn't agree with it. This cell was quenched with the gradient, and the glasses in the method's own check against measurements with the direct forces. The optical permittivity is from r²SCAN in VASP.", "check_against_measurements": {"summary": "This method failed its check, against internal photoemission from one group on 12 channels and photoemission from seven groups on silicon. Between channels, a change in the insulator's conduction edge over the channel's valence edge was 0.68 eV off (root mean square), where 0.5 was allowed and predicting no change gives 0.70. A change of insulator was 0.69 eV off for electrons, against 0.64, and 0.87 for holes, against 0.92. Without silica, both were about twice as far off as predicting no change. Against internal photoemission, the conduction edges of insulators other than silica lay 0.5 eV too low on silicon, on average, and 0.5 eV too high on germanium. Barriers for holes were 0.7 eV too high on average, and Al₂O₃'s and HfO₂'s on silicon 0.9 to 2.3 eV too high. Nine of the alloy channels weren't compared, SiGe among them. The channel's gap, which the barrier for electrons subtracts, is unchecked, as are the density, the permittivity and the bonds.", "properties": {}}, "known_limit": "Where our DFT code holds a lanthanide's 4f shell in the core, it uses pslibrary's PAW files with an added f projector. That projector was set by agreement with VASP, so a repeat in VASP isn't wholly independent.", "caveats": ["The learned potential treated Nd as La. DFT has Nd with its 4f shell in the core, so the edges leave out any 4f levels.", "By our own rule, a cell is partly crystallised if its cations' strongest Bragg peak is over half a perfect crystal's. Glassy ones have 0.15 to 0.4 of it, and some lie between.", "The hybrid's gaps of these glasses can miss those of real films by about 2 eV either way. Silica's is 9.9 eV against a measured 8.9 (Afanas'ev and Stesmans, 2000)."], "quench_ps": 14.7, "partly_crystallised": false, "density_g_cm3": 4.098, "optical_permittivity_zz": 4.356, "gap_ev": {"r2scan": 3.348, "hse06": 4.536, "dielectric_dependent_pbe0": 5.108, "dielectric_dependent_pbe0_with_vibrations": 4.78}, "cations": {"Nd": {"anions_around": 7.625, "median_bond_angstrom": 2.481}, "Ti": {"anions_around": 5.312, "median_bond_angstrom": 1.908}}, "largest_force_left_ev_angstrom": 0.046, "structure_from_learned_potential": {"lattice_angstrom": [[11.687, 0.0, 0.0], [0.0, 11.687, 0.0], [0.0, 0.0, 11.687]], "sites_fractional": [["O", 0.9671, 0.3595, 0.1485], ["O", 0.0108, 0.5832, 0.0013], ["O", 0.2716, 0.1698, 0.3997], ["O", 0.1881, 0.6818, 0.9053], ["Ti", 0.5532, 0.5724, 0.7649], ["Ti", 0.0384, 0.6889, 0.5531], ["Nd", 0.8074, 0.6815, 0.6926], ["Ti", 0.1404, 0.8941, 0.9961], ["O", 0.5945, 0.6565, 0.3008], ["O", 0.9106, 0.5181, 0.8161], ["O", 0.2344, 0.9104, 0.8649], ["Ti", 0.3251, 0.8964, 0.5491], ["O", 0.5327, 0.1125, 0.0595], ["O", 0.9476, 0.2653, 0.4049], ["Nd", 0.7565, 0.1659, 0.4429], ["Ti", 0.1177, 0.2383, 0.3805], ["Nd", 0.543, 0.0784, 0.6654], ["O", 0.8606, 0.9854, 0.4174], ["O", 0.6199, 0.2544, 0.5676], ["Ti", 0.8844, 0.0485, 0.7111], ["O", 0.2661, 0.7607, 0.6133], ["Ti", 0.8386, 0.306, 0.0737], ["O", 0.3166, 0.0196, 0.662], ["Ti", 0.3061, 0.6107, 0.56], ["O", 0.1653, 0.7933, 0.1127], ["O", 0.9288, 0.5899, 0.5401], ["Ti", 0.1416, 0.4203, 0.6243], ["O", 0.1209, 0.3761, 0.4675], ["O", 0.5166, 0.3499, 0.9561], ["O", 0.1648, 0.2936, 0.249], ["O", 0.7046, 0.2848, 0.1487], ["O", 0.2925, 0.4158, 0.9149], ["O", 0.6567, 0.5628, 0.6432], ["Ti", 0.4236, 0.2154, 0.4065], ["O", 0.538, 0.8959, 0.1813], ["O", 0.9266, 0.2013, 0.7835], ["O", 0.6064, 0.1963, 0.8362], ["O", 0.7535, 0.0787, 0.6413], ["O", 0.9783, 0.383, 0.6324], ["Ti", 0.8184, 0.8384, 0.4056], ["Ti", 0.5212, 0.9695, 0.3456], ["Ti", 0.4616, 0.1959, 0.943], ["O", 0.6388, 0.8656, 0.3752], ["Ti", 0.6423, 0.3429, 0.8483], ["O", 0.6473, 0.6968, 0.0818], ["O", 0.2054, 0.3102, 0.7153], ["O", 0.4452, 0.1073, 0.2663], ["O", 0.0181, 0.7143, 0.7112], ["Ti", 0.0342, 0.9769, 0.4622], ["O", 0.8089, 0.7044, 0.9075], ["Ti", 0.3742, 0.3308, 0.6809], ["Ti", 0.061, 0.6188, 0.836], ["Ti", 0.0124, 0.1425, 0.9365], ["O", 0.3133, 0.2085, 0.009], ["O", 0.1513, 0.5832, 0.5246], ["O", 0.7228, 0.8992, 0.9656], ["O", 0.9824, 0.8101, 0.4587], ["O", 0.3717, 0.2153, 0.8002], ["Ti", 0.5982, 0.169, 0.2058], ["Nd", 0.6118, 0.4549, 0.2669], ["O", 0.0746, 0.0819, 0.3494], ["Ti", 0.4006, 0.486, 0.0043], ["O", 0.6065, 0.7235, 0.7918], ["Ti", 0.2171, 0.2822, 0.8882], ["O", 0.1772, 0.9314, 0.4927], ["O", 0.4542, 0.5898, 0.9005], ["O", 0.0722, 0.2958, 0.9395], ["O", 0.1336, 0.52, 0.7495], ["Ti", 0.2897, 0.0494, 0.8085], ["O", 0.3958, 0.3545, 0.3598], ["O", 0.7517, 0.7607, 0.5238], ["O", 0.3225, 0.9593, 0.0819], ["Ti", 0.8929, 0.3537, 0.7643], ["Ti", 0.9574, 0.5065, 0.1778], ["O", 0.4073, 0.2327, 0.5749], ["O", 0.9141, 0.497, 0.326], ["Nd", 0.2777, 0.4827, 0.2798], ["O", 0.5379, 0.0695, 0.4655], ["O", 0.4526, 0.4538, 0.1515], ["O", 0.6723, 0.5199, 0.8773], ["O", 0.101, 0.5723, 0.2052], ["Ti", 0.6466, 0.4045, 0.5705], ["Nd", 0.5583, 0.7035, 0.4944], ["Ti", 0.8135, 0.5468, 0.9444], ["Nd", 0.3728, 0.7681, 0.8041], ["Ti", 0.6424, 0.7677, 0.9464], ["Ti", 0.8651, 0.8757, 0.8978], ["O", 0.9923, 0.0414, 0.6012], ["O", 0.6789, 0.0656, 0.2707], ["O", 0.0072, 0.8284, 0.95], ["O", 0.3087, 0.4505, 0.597], ["Ti", 0.1512, 0.6455, 0.0671], ["O", 0.2881, 0.5718, 0.0868], ["O", 0.4032, 0.8867, 0.4077], ["Ti", 0.4673, 0.9552, 0.0479], ["O", 0.8009, 0.3551, 0.9241], ["O", 0.8975, 0.17, 0.0411], ["O", 0.81, 0.5057, 0.0977], ["O", 0.7499, 0.3612, 0.7152], ["O", 0.4354, 0.6235, 0.6658], ["Nd", 0.244, 0.1075, 0.1897], ["O", 0.4672, 0.8682, 0.6285], ["O", 0.0973, 0.0391, 0.0412], ["O", 0.8042, 0.7808, 0.2597], ["O", 0.7819, 0.3859, 0.484], ["Ti", 0.6505, 0.7743, 0.2227], ["O", 0.5888, 0.2613, 0.3335], ["O", 0.8404, 0.8833, 0.7445], ["Ti", 0.9328, 0.4114, 0.4586], ["O", 0.1581, 0.1269, 0.8422], ["O", 0.3658, 0.6224, 0.425], ["O", 0.4922, 0.8265, 0.9603], ["O", 0.5723, 0.4817, 0.4606], ["O", 0.5234, 0.4017, 0.729], ["O", 0.9254, 0.0203, 0.875], ["O", 0.4362, 0.0318, 0.8812]]}, "structure_after_r2scan": {"lattice_angstrom": [[11.443, -0.305, -0.014], [-0.305, 11.947, 0.187], [-0.014, 0.187, 11.575]], "sites_fractional": [["O", 0.9619, 0.3591, 0.1424], ["O", 0.0065, 0.583, 0.0027], ["O", 0.2832, 0.1718, 0.4059], ["O", 0.1919, 0.6787, 0.9063], ["Ti", 0.5544, 0.5718, 0.7569], ["Ti", 0.0468, 0.702, 0.5499], ["Nd", 0.8115, 0.6924, 0.6909], ["Ti", 0.1573, 0.894, 0.0115], ["O", 0.5884, 0.6453, 0.2814], ["O", 0.9074, 0.5274, 0.813], ["O", 0.242, 0.9024, 0.8694], ["Ti", 0.3163, 0.904, 0.5586], ["O", 0.5324, 0.1095, 0.0604], ["O", 0.9544, 0.2486, 0.3963], ["Nd", 0.7512, 0.158, 0.4475], ["Ti", 0.1364, 0.2333, 0.384], ["Nd", 0.5328, 0.0837, 0.6751], ["O", 0.8541, 0.9879, 0.4172], ["O", 0.5937, 0.2615, 0.5477], ["Ti", 0.8807, 0.0603, 0.7062], ["O", 0.2625, 0.7546, 0.6062], ["Ti", 0.8451, 0.2844, 0.0645], ["O", 0.3045, 0.0363, 0.6602], ["Ti", 0.304, 0.6125, 0.5523], ["O", 0.1697, 0.7796, 0.1173], ["O", 0.9236, 0.6186, 0.5421], ["Ti", 0.1403, 0.4264, 0.6262], ["O", 0.1259, 0.3693, 0.4668], ["O", 0.5137, 0.3503, 0.9598], ["O", 0.1821, 0.2921, 0.249], ["O", 0.7056, 0.284, 0.1363], ["O", 0.2802, 0.408, 0.9322], ["O", 0.6622, 0.5603, 0.6372], ["Ti", 0.4465, 0.2296, 0.4206], ["O", 0.5337, 0.896, 0.1727], ["O", 0.9113, 0.2134, 0.7547], ["O", 0.5981, 0.2051, 0.8347], ["O", 0.7406, 0.0807, 0.6427], ["O", 0.9762, 0.3997, 0.625], ["Ti", 0.8165, 0.8416, 0.4013], ["Ti", 0.5215, 0.97, 0.3541], ["Ti", 0.4573, 0.1968, 0.9473], ["O", 0.6182, 0.8505, 0.3707], ["Ti", 0.6389, 0.3492, 0.8514], ["O", 0.6401, 0.7034, 0.071], ["O", 0.1934, 0.3163, 0.7265], ["O", 0.4512, 0.1094, 0.2746], ["O", 0.026, 0.7206, 0.7123], ["Ti", 0.0276, 0.9828, 0.4626], ["O", 0.8148, 0.7121, 0.9048], ["Ti", 0.3667, 0.3324, 0.6857], ["Ti", 0.0611, 0.6176, 0.8308], ["Ti", 0.0183, 0.1172, 0.9696], ["O", 0.3119, 0.2041, 0.022], ["O", 0.1438, 0.5802, 0.5231], ["O", 0.7279, 0.9033, 0.9528], ["O", 0.9779, 0.8196, 0.4486], ["O", 0.3582, 0.2191, 0.8099], ["Ti", 0.6005, 0.1658, 0.2055], ["Nd", 0.6333, 0.4541, 0.2437], ["O", 0.0881, 0.0778, 0.3468], ["Ti", 0.4, 0.4838, 0.0043], ["O", 0.6132, 0.7206, 0.7846], ["Ti", 0.2113, 0.2729, 0.8965], ["O", 0.16, 0.9282, 0.5211], ["O", 0.4492, 0.5852, 0.8896], ["O", 0.0633, 0.2705, 0.956], ["O", 0.1382, 0.5245, 0.7498], ["Ti", 0.283, 0.0453, 0.8096], ["O", 0.411, 0.3612, 0.3755], ["O", 0.7463, 0.7673, 0.5231], ["O", 0.3174, 0.9591, 0.0855], ["Ti", 0.8872, 0.3568, 0.7618], ["Ti", 0.9543, 0.501, 0.1774], ["O", 0.3935, 0.2332, 0.586], ["O", 0.9095, 0.4807, 0.3272], ["Nd", 0.2901, 0.4779, 0.2752], ["O", 0.5526, 0.0601, 0.4748], ["O", 0.4565, 0.448, 0.1521], ["O", 0.6752, 0.5205, 0.8782], ["O", 0.1068, 0.5575, 0.2055], ["Ti", 0.6597, 0.4002, 0.5613], ["Nd", 0.5714, 0.6692, 0.4774], ["Ti", 0.8172, 0.5608, 0.947], ["Nd", 0.3682, 0.7572, 0.7997], ["Ti", 0.6388, 0.7758, 0.9359], ["Ti", 0.8744, 0.8805, 0.8914], ["O", 0.9848, 0.0636, 0.5902], ["O", 0.6775, 0.0637, 0.2757], ["O", 0.0158, 0.8454, 0.9551], ["O", 0.3091, 0.455, 0.5986], ["Ti", 0.1565, 0.6385, 0.0668], ["O", 0.2984, 0.5726, 0.0875], ["O", 0.384, 0.906, 0.4138], ["Ti", 0.4648, 0.9544, 0.0415], ["O", 0.8037, 0.3487, 0.9198], ["O", 0.8878, 0.1453, 0.0591], ["O", 0.8028, 0.5204, 0.1051], ["O", 0.7405, 0.3657, 0.7124], ["O", 0.442, 0.63, 0.6522], ["Nd", 0.2558, 0.1069, 0.2039], ["O", 0.4466, 0.8888, 0.6578], ["O", 0.1018, 0.029, 0.0721], ["O", 0.7953, 0.7913, 0.2531], ["O", 0.7935, 0.3544, 0.4923], ["Ti", 0.64, 0.7748, 0.2151], ["O", 0.601, 0.264, 0.3271], ["O", 0.8547, 0.8899, 0.7366], ["Ti", 0.9468, 0.3851, 0.4505], ["O", 0.1524, 0.1143, 0.8589], ["O", 0.3661, 0.617, 0.4147], ["O", 0.4886, 0.8344, 0.9456], ["O", 0.615, 0.4847, 0.439], ["O", 0.5162, 0.4061, 0.7312], ["O", 0.9221, 0.0336, 0.8719], ["O", 0.4348, 0.0417, 0.8796]]}, "run_times": ["r²SCAN and HSE06 on the channel's crystal in our DFT code (8 atoms): 15 s on 16 vCPUs (AMD EPYC).", "melt and quench of the insulator on the channel with PET-MAD, 10 runs (216 atoms): 492 to 1,669 s each on 16 vCPUs (AMD EPYC, Intel Xeon).", "r²SCAN relaxation of the stack in our DFT code, 10 runs (216 atoms): 190 to 323 s each on 16 vCPUs (AMD EPYC, Intel Xeon).", "melt, quench and vibrations of the glass with PET-MAD, on its energy's gradient, 6 runs (116 atoms): 3,270 to 3,485 s each on 4 vCPUs (AMD EPYC).", "r²SCAN relaxation of the glass in our DFT code, 6 runs (116 atoms): 175 to 533 s each on 16 vCPUs (AMD EPYC).", "levels of the glass in our DFT code, once with HSE06 and twice with dielectric-dependent PBE0, 6 runs (116 atoms): 353 to 684 s each on 16 vCPUs (AMD EPYC, Intel Xeon)."]}